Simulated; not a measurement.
{"formula": "VI2", "space_group": "P-3m1", "property": "dielectric response", "method": {"name": "r²SCAN+U+rVV10 (U = 1 eV on V) finite displacements for the vibrations and the Born charges, by forces and Berry phases, and HSE06 perturbation theory for the electronic permittivity, at 0 K, in its magnetic order and averaged over that order's domains", "program": "dft", "known_error": "In our tests of this method on magnetic insulators in which HSE06 gave a value, most of them with a U, the electronic permittivity was typically 5% from the measured one (12 crystals, whose mean errors reached 10%), and the static one typically 7% (15, many measured at room temperature, whose mean errors reached 21%), but no tested crystal was made of layers or chains."}, "notes": ["Perturbation theory here doesn't take r²SCAN with spin, so the electronic permittivity is HSE06's, on the same structure.", "The indices and the reflectance, at normal incidence, hold well below the gap and above the vibrations, and the polarisability is by Clausius and Mossotti's relation. A single permittivity is a mean over directions, and the single index and the reflectance follow from the mean electronic permittivity. The principal indices are listed lowest first, and the birefringence is their spread.", "Tensors have x along a and y in the plane of a and b, and a Born tensor is that of the atom at its site's listed position, with a row for each direction of the field.", "The listed frequencies are harmonic, at Γ and transverse, with each degenerate set given once. Stability away from Γ wasn't calculated.", "The values leave out spin–orbit coupling.", "The remaining notes are on the crystal's structure and ground state.", "In our tests on five chlorides and bromides, the gap in r²SCAN with a U was up to 1.5 eV too narrow.", "r²SCAN+U+rVV10 can choose the wrong magnetic order, or give one to a crystal that really has none."], "caution": "The crystal's structure or ground state is in some doubt; see the notes after the results.", "values": {"static_permittivity": 5.32, "electronic_permittivity": 4.51, "ionic_permittivity": 0.81, "refractive_index": 2.12, "principal_refractive_indices": [1.977, 2.193, 2.193], "birefringence": 0.216, "reflectance_below_the_gap": 0.129, "electronic_polarisability_Å3_per_formula_unit": 12.6, "static_permittivity_tensor": [[5.91, 0, 0], [0, 5.91, 0], [0, 0, 4.12]], "electronic_permittivity_tensor": [[4.81, 0, 0], [0, 4.81, 0], [0, 0, 3.91]], "born_charges_e": [{"site": "V", "mean": 1.54, "tensor": [[1.85, 0, 0], [0, 1.85, 0], [0, 0, 0.92]]}, {"site": "I", "mean": -0.77, "tensor": [[-0.92, 0, 0], [0, -0.92, 0], [0, 0, -0.46]]}], "infrared_active_frequencies_cm-1": [192, 216], "permittivity_that_each_adds": [0.74, 0.07], "other_optical_frequencies_cm-1": [89, 117], "highest_polar_longitudinal_frequency_cm-1": 222}, "structure": {"cell": {"a": 4.085, "c": 6.762}, "sites": [["V", "1a", 0, 0, 0], ["I", "2d", "1/3", "2/3", 0.2397]], "relaxed_in": "r²SCAN+U+rVV10 (U = 1 eV on V)", "starting_structure": "a calculated one from the Materials Project"}, "ground_state": {"method": "r²SCAN+U+rVV10", "program": "dft", "energy_above_hull_meV_per_atom": 0, "magnetic_order": "antiferromagnetic", "kind_of_order_is_decided_in_this_method": false}, "notes_on_the_results": {"notes": ["Of the 0.81 that the ions add to the mean permittivity, 0.74 comes from the vibration at 192 cm⁻¹ (kinetic energy 83% V and 17% I) and 0.07 from that at 216 cm⁻¹ (83% V and 17% I). The polar vibrations' mean frequency, weighted by what each adds and taken over inverse squares, is 194 cm⁻¹.", "The lowest optical vibration's kinetic energy is 100% I, and the highest one's 83% V and 17% I.", "The structure's symmetry forbids piezoelectricity.", "For comparison, the crystal was relaxed again and calculated wholly in PBEsol, with a U of 2.4 eV on V, without dispersion forces. Its volume there is 0.4% larger. Its gap on the k-mesh is then 2.51 eV. That gives a mean electronic permittivity of 4.93 and a static one of 5.56, with the lowest vibration at 88 cm⁻¹. That relaxation, and any run in PBEsol with phonons or Berry phases, count in this record's times, but not in its values.", "The remaining notes are on the crystal's structure and ground state.", "In its magnetic order, a distortion strains the crystal by up to 0.5% and shifts atoms by up to 0.02 Å, which is averaged out in the structure that is given."]}, "run_times": {"this_property": ["r²SCAN+U+rVV10 finite-difference Γ-point phonons with their ground state (12 atoms, 40 k-points, spin-polarised): 2.5 min on 16 vCPUs (AMD EPYC).", "r²SCAN+U+rVV10 single point with Berry-phase polarisation, 13 runs (12 atoms, 63 k-points, spin-polarised): 10 to 28 s each on 16 vCPUs (AMD EPYC), summing to 4.6 min.", "HSE06 single point (12 atoms, 12 k-points, spin-polarised): 30 s on 16 vCPUs (AMD EPYC).", "HSE06 DFPT permittivity and Born charges with their ground state (12 atoms, 12 k-points, further k-points of its own for the field's response, spin-polarised): 7.8 min on 32 vCPUs (AMD EPYC).", "PBEsol+U single point (12 atoms, 24 k-points, spin-polarised): 9 s on 4 vCPUs (AMD EPYC).", "PBEsol+U relaxation, 2 runs (12 atoms, spin-polarised): 15 s (24 k-points, 7 steps) and 15 s (108 k-points, 2 steps) on 16 vCPUs (AMD EPYC).", "PBEsol+U single point with band energies, 2 runs (12 atoms, 108 k-points, spin-polarised): 11 s (bands at 25 k-points) and 27 s (bands at 78 k-points) on 16 vCPUs (AMD EPYC).", "PBEsol+U DFPT Γ-point phonons, permittivity and Born charges with their ground state (12 atoms, 40 k-points, further k-points of its own for the field's response, spin-polarised): 1.7 min on 16 vCPUs (AMD EPYC).", "Together these used 7.0 vCPU-hours."]}}